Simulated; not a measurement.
{"material": "amorphous Zn₄₃Sn₄₀Hf₁₇ oxide", "nominal_atomic_percent": {"Hf": 6.61, "O": 61.09, "Sn": 15.56, "Zn": 16.73}, "how_its_cells_were_made": "The learned potential PET-MAD-S 1.6 cooled 6 melts of about 102 atoms (starting temperature 3100 to 3700 K) at 70 to 200 K/ps, with its pressure corrected to DFT's, to 45% of their starting temperature, and then to 300 K in a few ps. VASP, in r²SCAN+rVV10 without spin, then relaxed each glass's atoms and volume at 0 K. Springs kept the hot anions from pairing. So fast a quench leaves more disorder than a real glass has, and the composition may really crystallise or unmix.", "cell": "Number 2 of 6. One cell's values scatter about the glass's.", "atoms_in_the_cell": {"Hf": 6, "O": 61, "Sn": 16, "Zn": 17}, "structure": {"method": "A learned potential's quench, last relaxed in r²SCAN+rVV10 by our DFT code.", "cubic_cell_side_angstrom": 10.686, "positions_angstrom": {"Hf": [[5.24, 0.54, 0.4], [6.59, 4.92, 3.78], [10.15, 0.81, 10.09], [4.35, 4.4, 6.42], [3.41, 6.27, 3.66], [1.58, 3.66, 8.41]], "O": [[7.7, 3.16, 3.18], [5.43, 5.48, 9.91], [6.48, 4.05, 5.58], [2.2, 0.06, 4.07], [9.12, 7.38, 9.95], [10.19, 7.76, 7.51], [2.2, 0.14, 7.09], [3.12, 8.22, 4.15], [9.0, 2.17, 0.43], [5.4, 3.21, 7.74], [3.25, 4.91, 8.21], [7.09, 7.34, 0.85], [1.05, 9.83, 9.41], [10.56, 7.47, 4.69], [4.92, 9.27, 6.74], [3.57, 10.64, 10.11], [8.22, 5.94, 3.76], [8.74, 2.68, 5.57], [7.76, 0.14, 4.39], [6.88, 7.89, 8.6], [1.59, 7.14, 10.35], [2.07, 2.7, 3.92], [3.06, 4.12, 1.6], [4.19, 6.93, 1.83], [10.0, 1.24, 3.27], [8.45, 2.38, 8.23], [5.05, 9.48, 1.37], [6.78, 1.07, 1.67], [7.85, 5.55, 7.91], [0.89, 4.3, 10.42], [5.67, 4.05, 2.04], [10.31, 10.18, 5.78], [1.56, 6.24, 2.87], [0.42, 2.16, 5.98], [9.1, 10.09, 0.55], [0.93, 1.15, 0.74], [6.56, 0.94, 6.51], [5.39, 9.49, 3.84], [2.85, 2.97, 6.72], [2.61, 5.84, 5.54], [0.44, 5.25, 7.87], [0.54, 1.94, 8.74], [4.03, 8.15, 9.43], [10.09, 6.61, 1.57], [3.87, 1.22, 1.9], [6.26, 0.07, 9.33], [1.94, 7.97, 6.96], [2.24, 9.32, 1.74], [7.73, 8.45, 5.83], [9.52, 10.43, 8.3], [4.99, 6.34, 6.77], [5.61, 6.7, 3.89], [10.37, 4.02, 2.55], [10.57, 4.86, 5.12], [7.9, 8.66, 2.88], [10.38, 9.25, 2.8], [8.05, 4.66, 0.29], [4.34, 4.5, 4.27], [5.92, 2.46, 10.29], [5.0, 1.82, 4.37], [2.97, 2.66, 9.64]], "Sn": [[9.01, 8.21, 1.18], [6.33, 9.86, 5.54], [3.7, 10.05, 2.97], [0.77, 6.41, 6.27], [6.61, 1.77, 8.37], [6.99, 2.05, 4.77], [7.37, 6.2, 9.8], [3.9, 2.91, 3.03], [7.23, 2.99, 1.13], [10.41, 2.92, 4.25], [2.21, 1.45, 5.56], [10.15, 5.84, 3.4], [5.98, 8.0, 2.39], [2.53, 8.9, 10.47], [9.2, 9.14, 4.5], [0.64, 9.48, 7.4]], "Zn": [[8.56, 0.53, 2.2], [0.8, 0.29, 2.48], [4.57, 3.73, 9.43], [1.42, 5.76, 0.98], [9.6, 1.27, 6.9], [1.96, 2.75, 0.66], [9.89, 3.96, 0.58], [8.25, 3.98, 6.99], [1.3, 8.25, 3.26], [0.11, 6.73, 9.18], [4.57, 5.3, 0.93], [5.39, 9.18, 8.63], [4.13, 6.5, 8.67], [3.66, 7.94, 6.13], [8.62, 8.71, 8.42], [6.87, 6.89, 6.84], [2.41, 0.89, 8.9]]}}, "density": {"method": "The volume that VASP's r²SCAN+rVV10 gave after the learned potential's quench.", "known_error": "It was 4% from the measured density (root mean square) in 45 oxide glasses and dense films.", "g_per_cm3": 6.88}, "thermal_conductivity": {"method": "Calculated by the harmonic theory of Allen and Feldman, in r²SCAN+rVV10 without spin, by our plane-wave PAW DFT code. That relaxed the cell's atoms again at its volume, to 0.003 eV/Å, and found its force constants by perturbation theory, at 500 eV and Γ. They were interpolated to 4×4×4 wavevectors, with the long-ranged forces of the Born charges. A mode's diffusivity sums its couplings to the others by the heat flux, and we gave that sum's delta function a Gaussian's standard deviation of 1 meV, which is four spacings of the lower half of the modes. The modes have Bose–Einstein statistics, and the structure is frozen at every temperature. Anharmonicity, the long free paths of sound waves, any electrons' heat and a film's interfaces are left out.", "known_error": "It usually reads low, and it failed its check on films. For about 55 bulk oxide glasses at room temperature, it gave a median 0.8 of the measured value, and 0.65 to 1.1 for eight in ten. About a quarter of those were measured as diffusivities, which we multiplied by our own heat capacities. For 19 oxide and nitride films the median was 0.8 too, but that range was 0.5 to 1.6, and it predicted the changes between one laboratory's films no better than assuming none. In–Zn and In–Ga–Zn oxides read 0.45 to 0.75, and no oxide of Hf or Zr could be checked. Other temperatures are nearly unchecked, and the cold values can be much lower still, as Si₃N₄'s was at 100 K.", "at_300_k_w_per_m_k": 0.81, "along_x_y_and_z_at_300_k_w_per_m_k": [0.75, 0.869, 0.812], "by_temperature_w_per_m_k": {"100 K": 0.44, "150 K": 0.586, "200 K": 0.689, "250 K": 0.76, "300 K": 0.81, "400 K": 0.872, "500 K": 0.905, "600 K": 0.925}}, "dielectric_response": {"method": "Perturbation theory in r²SCAN+rVV10 by our DFT code, on a shifted 2×2×2 mesh, with the ions' part from the harmonic modes at Γ. One soft mode can dominate that part in a cell.", "known_error": "These weren't themselves checked against measurements. In 356 oxide cells both constants were a median 2% above those of a method in VASP, whose static constant erred by about 25% against measured oxides. That one was 1.6 to 1.8 times too high for five of nine films with much La or Zr, and only 0.4 to 0.6 of the four highest measured constants, those of Nb₂O₅, SrTa₂O₆, LaLuO₃ and a bismuth borate.", "electronic_dielectric_constant": 4.28, "static_dielectric_constant": 16.7, "mean_born_charges_e": {"Hf": 5.02, "O": -2.18, "Sn": 4.1, "Zn": 2.2}}, "notes_on_the_results": {"remarks": ["1 of the 6 melts showed Bragg peaks at first, and ended amorphous only when cooled again, faster."]}, "run_times": ["r²SCAN+rVV10 relaxation, perturbation theory with a field and Allen–Feldman sums in our DFT code (100 atoms): 583 s on 16 vCPUs (AMD EPYC)."]}